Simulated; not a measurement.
{"formula": "Nd2SiO5", "space_group": "P2_1/c", "property": "refractive index and optical absorption", "method": {"name": "r²SCAN by independent particles, moved to HSE06's gap, without excitons, local fields, phonons or spin–orbit coupling", "program": "our DFT code"}, "notes": ["The 4f electrons of Nd are held in the core, so every transition from or to them is missing, and the real crystal can absorb light below these onsets.", "The onsets share the error of HSE06's gap. In our tests on 19 crystals other than halides to which it gave over 6 eV, HSE06 missed the measured gap, mostly an edge of absorption, by 0.65 eV on average, and was usually too narrow.", "The remaining notes are on the crystal's structure and ground state.", "Nd is calculated as trivalent, with its 4f electrons held in the core, so their moment and levels are left out. Its PAW file is pslibrary's, regenerated with an added f projector that was set by agreement with VASP.", "The gap in r²SCAN is usually too narrow, but the 4f levels that are left out, above all Pr's and Tb's, can really lie inside a wide gap, and make the real one narrower still."], "caution": "The crystal's structure or ground state is in some doubt; see the notes after the results.", "structure": {"cell": {"a": 9.267, "b": 7.298, "c": 6.899, "beta": 108.3}, "sites": [["Nd", "4e", 0.0218, 0.124, 0.2348], ["Nd", "4e", 0.39, 0.1522, 0.0923], ["Si", "4e", 0.2985, 0.5826, 0.0436], ["O", "4e", 0.1169, 0.1231, 0.9536], ["O", "4e", 0.1182, 0.6347, 0.9937], ["O", "4e", 0.2956, 0.0692, 0.3655], ["O", "4e", 0.3653, 0.0389, 0.7512], ["O", "4e", 0.4069, 0.7434, 0.5584]], "relaxed_in": "r²SCAN", "starting_structure": "a calculated one from the Materials Project"}, "values": {"refractive_index_at_long_wavelengths": 1.86, "electronic_permittivity": 3.44, "refractive_index_at_589_nm": 1.88, "refractive_index_at_589_nm_by_polarisation": {"at 24° from a": 1.86, "along b": 1.87, "at 42° from c": 1.9}, "birefringence_at_long_wavelengths": 0.039, "birefringence_at_589_nm": 0.042, "abbe_number": 51, "onset_of_direct_absorption_at_1_per_μm_eV": 6.56, "onset_above_band_gap_eV": 0.18, "onset_of_direct_absorption_at_10_per_μm_eV": 6.79, "direct_absorption_at_589_nm_per_μm": 0, "efficiency_of_an_ideal_solar_cell_0.5_μm_thick_by_direct_absorption_percent": 0.0}, "ground_state": {"method": "r²SCAN", "program": "our DFT code", "energy_above_hull_meV_per_atom": 0, "magnetic_order_without_4f_moments": "none"}, "notes_on_the_results": {"notes": ["Every transition is moved up by 1.05 eV, which makes the least direct gap 6.44 eV, as in HSE06. The band gap in HSE06 is 6.37 eV, and without phonons nothing is absorbed between the two.", "The transition across r²SCAN's least direct gap, at Γ, is forbidden or nearly so: its Kane energy 2|p|²/m is under 0.01 eV. The first transition at that point whose mean Kane energy is 1 eV or more lies 0.44 eV higher.", "Some polarisation reaches 1 per μm at 6.54 eV, and at 6.70 eV all of them do, a spread of 0.17 eV. The first polarisation lies along b and the last at 32° from c, 90° apart.", "Up to 13 eV, the mean ε₂, smoothed, has a peak of 6.0 at 9.6 eV.", "The remaining notes are on the crystal's structure and ground state.", "Learned potentials relaxed some other structures of this formula and put them higher, and DFT didn't calculate them, so one may still be lower."], "on_the_method": {"known_error": "We have no test with 4f electrons held in the core, and in our tests on 54 other crystals with direct gaps over 1.2 eV, it missed the refractive index measured below the gap by 3% on average."}}, "run_times": {"this_property": ["Our DFT code, HSE06 single point with band energies (32 atoms, 18 k-points, bands at 6 k-points): 5.9 min on 16 vCPUs (AMD EPYC).", "Our DFT code, r²SCAN single point with independent-particle optics, 2 runs (32 atoms, 40 k-points): 18 s (1 k-point for the optics, 100 empty bands) and 5.8 min (135 empty bands) on 16 vCPUs (AMD EPYC).", "Together these used 3.2 vCPU-hours."]}}